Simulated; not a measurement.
{"formula": "Al2O3", "crystal": "Al2O3", "space_group": "R-3c", "property": "how much a point defect lowers the lattice thermal conductivity", "of": {"defect": "Zn on Al's site", "site": "12c (0, 0, 0.1482)", "charge": -1, "unpaired_electrons": 0, "guest's_distance_from_that_site_in_r²SCAN_Å": 0.17, "masses_amu": {"Zn": 65.4, "Al": 27.0}, "1e20_per_cm3_as_percent_of_the_atoms": 0.085}, "series": ["Defects on Al's site in Al2O3, at a charge of −1, as scatterers of heat", "Zn on Al's site in Al2O3, at each charge, as a scatterer of heat", "Zn on Al's site in different crystals, at a charge of −1, as a scatterer of heat"], "method": {"programs": "VASP 6.6.1 for the forces, phono3py 4.13 for three-phonon scattering and the Boltzmann equation, FourPhonon 1.3 for four-phonon scattering, and our own scripts for the sum over the three lowest branches, isotope scattering (by Tamura's formula), relaxations, force constants and T-matrix", "steps": ["The defect's spin and starting structure were taken from a separate search of ours in VASP, among several structures. By that search's energies in r²SCAN, set against HSE06's band edges, this is its stable charge for Fermi levels from 2.03 to 8.11 eV above the valence-band top, in a gap of 8.11 eV.", "It was relaxed in r²SCAN in supercells of 80 and 160 sites, and from r²SCAN's structure in HSE06 and in PBEsol in 80, each at that method's own lattice constants, in a uniform background charge. Its distances and stretching constants are given for the large supercell in r²SCAN, and for the small one in the other two.", "In each of those, force constants were calculated for the guest and its first neighbours, and for any far-moved or spin-bearing atoms and their neighbours, by moves of ±0.02 Å, with symmetry used for equivalent atoms. In r²SCAN's small supercell that was done for the nearest 11 atoms, out to about the second neighbours, and every method takes the outer ones' part from there. HSE06 and PBEsol take the change from the small supercell to the large one from r²SCAN. Further out, to about 8 Å, the change in the force constants comes from the defect's strain and the pure crystal's third-order constants.", "Each phonon's rate of scattering is the T-matrix's, which holds to all orders for one defect in an endless crystal (after Mingo and others, 2010). It's averaged over the defect's orientations, multiplied by the concentration, and added to the phonon's other rates. A rate that is given for a frequency is a weighted mean over the phonons within about 12% of it, each scaled to it as the fourth power (or within about 20% and as the square, for the pure crystal's). So near a sharp resonance it can be far from the rate at that very frequency. Mass and bonds interfere, so their separate parts don't add up to the whole. A resonance here is a frequency at which one scattering channel's phase shift rises through an odd multiple of π/2, where that channel scatters as strongly as it can. It may be sharp or very broad, and is counted only if the shift goes on by at least 0.1π before it falls back. The shifts are found with the crystal's spectrum smoothed over about 0.2% of its highest frequency, so a resonance that needs a sharper feature of that spectrum, such as a flat band's edge, isn't counted. In 200 tests on coarser grids of frequencies and wavevectors, 96% gave the same result within 3%. In the others the lowest resonance moved by up to 60%, or was found on only one grid.", "The pure crystal was relaxed in each method, at 0 K and with no thermal expansion. HSE06's was relaxed in r²SCAN with the hybrid's change in the forces and stress added, as found in a supercell of 80 atoms.", "Its harmonic force constants come from moving each atom by ±0.02 Å, in r²SCAN in a supercell of 160 atoms. HSE06's and PBEsol's are those, plus the method's own difference from r²SCAN in 80 atoms. Each supercell has one k-point, away from Γ, and a cutoff of 420 eV. The dipoles' long-range part has VASP's Born charges in PBEsol, and the electronic permittivity in r²SCAN from our DFT code. It's multiplied by 1.01 in HSE06 and 0.92 in PBEsol, as fitted to their distant force constants.", "Its third- and fourth-order constants were fitted to the forces in small, randomly shaken supercells, in r²SCAN and in PBEsol. HSE06 has no fit of its own. It takes r²SCAN's, with the third order multiplied by 0.99, the ratio of the two methods' cubic forces in one shaken supercell.", "The conductivity is the lattice's alone, with three-phonon, four-phonon and natural isotope scattering, and is a mean over directions unless one is named. Relaxation times were summed over a mesh of 2,535 wavevectors, except in the three lowest branches, which our own script summed over 6,000 distinct ones that crowd towards Γ. There the three- and four-phonon rates are interpolated, with the three-phonon ones near Γ calculated on meshes two and four times as fine. For longer waves than were calculated, both are taken to fall as the square of the frequency. What the full solution of the Boltzmann equation adds to the relaxation times' result was taken from a mesh of 441 wavevectors, and the tunnelling between branches was added."], "known_error": "This method missed our pass mark against measurements at 300 K. For 11 impurities that give few free carriers, r²SCAN's added thermal resistivity is typically off by a factor of 1.6, either way, where the mark was 1.5. The worst three are off by 2.5 to 3, and the conductivity itself typically by 22%. Of 21 pairs of their samples that differ clearly, 15 are in the right order. A twelfth impurity gave no result. No oxide is in that check. It's much worse for dopants that give free carriers. For five in Si, 3C-SiC and GaN, the measured added resistivity is typically four times r²SCAN's, and can be far more, probably because the carriers' own scattering is left out. So these values aren't those of a crystal with that many free carriers. The change in the force constants is cut off beyond the nearest atoms, in every method alike. Against r²SCAN's own forces for a frozen sound wave, on ten dopants, that put the bonds' part of the scattering off by about 10% in the middle of the acoustic band, and by a typical factor of 1.5 (2.7 at worst) at the lowest frequencies tested, either way. Against published calculations of 12 defects, r²SCAN's added resistivity is within 40% for nine. For three shallow dopants it's about two to four times smaller than theirs, which we haven't explained."}, "results": {"r²SCAN": {"mean_conductivity_at_300_K_without_free_carriers_W_per_m_K": {"pure": 38.8, "1e17 per cm³": 38.8, "1e18 per cm³": 38.7, "1e19 per cm³": 37.6, "1e20 per cm³": 31.1, "1e21 per cm³": 18.0}, "defects_per_cm3_that_lower_it_by": {"a tenth": 3.7e+19, "half": 7.8e+20}, "with_1e20_defects_per_cm3": {"fall_at_300_K_percent": 20, "added_thermal_resistivity_at_300_K_m_K_per_kW": 6.4, "conductivity_at_300_K_with_part_of_the_scattering_W_per_m_K": {"the change of mass alone": 34.5, "the change of the bonds alone": 35.6}, "other_conductivities_W_per_m_K": {"across c, at 300 K": {"pure": 38.9, "with_defects": 31.4}, "along c, at 300 K": {"pure": 38.7, "with_defects": 30.6}, "at 200 K": {"pure": 76.0, "with_defects": 53.1}, "at 400 K": {"pure": 26.5, "with_defects": 22.7}, "at 600 K": {"pure": 16.7, "with_defects": 15.2}, "with boundaries that limit free paths to 20 nm, at 300 K": {"pure": 13.3, "with_defects": 11.5}, "with boundaries that limit free paths to 100 nm, at 300 K": {"pure": 22.5, "with_defects": 17.9}, "with boundaries that limit free paths to 1000 nm, at 300 K": {"pure": 32.2, "with_defects": 25.1}}, "below_which_half_of_the_heat_is_carried_by_relaxation_times_at_300_K": {"frequency_THz": {"pure": 5.1}, "free_path_nm": {"pure": 53}}, "mean_scattering_rates_of_phonons_at_300_K_per_ns": {"2 THz": {"by_the_defects": 0.36, "by_their_mass_alone": 0.16, "by_their_bonds_alone": 0.12, "in_the_pure_crystal": 33}, "3 THz": {"by_the_defects": 3.2, "by_their_mass_alone": 1.1, "by_their_bonds_alone": 0.63, "in_the_pure_crystal": 75}, "4 THz": {"by_the_defects": 44, "by_their_mass_alone": 5.0, "by_their_bonds_alone": 2.3, "in_the_pure_crystal": 130}, "6 THz": {"by_the_defects": 160, "by_their_mass_alone": 92, "by_their_bonds_alone": 31, "in_the_pure_crystal": 260}, "8 THz": {"by_the_defects": 85, "by_their_mass_alone": 85, "by_their_bonds_alone": 66, "in_the_pure_crystal": 360}, "12 THz": {"by_the_defects": 110, "by_their_mass_alone": 38, "by_their_bonds_alone": 100, "in_the_pure_crystal": 350}}}, "lowest_resonance": {"frequency_THz": 4.6}, "the_guest's_neighbours": [{"to": "3 O", "distance_Å": 1.94, "stretching_constant_eV_per_Å2": 8.1}, {"to": "3 O", "distance_Å": 2.19, "stretching_constant_eV_per_Å2": 1.1}], "Al's_neighbours_in_the_pure_crystal": [{"to": "3 O", "distance_Å": 1.85, "stretching_constant_eV_per_Å2": 6.7}, {"to": "3 O", "distance_Å": 1.97, "stretching_constant_eV_per_Å2": 1.5}], "principal_stiffnesses_against_moving_that_atom_alone_eV_per_Å2": {"Zn": [9.6, 17.5, 17.5], "Al in the pure crystal": [20.3, 23.0, 23.0]}}, "HSE06": {"mean_conductivity_at_300_K_without_free_carriers_W_per_m_K": {"pure": 36.7, "1e17 per cm³": 36.7, "1e18 per cm³": 36.6, "1e19 per cm³": 35.5, "1e20 per cm³": 29.8, "1e21 per cm³": 17.5}, "defects_per_cm3_that_lower_it_by": {"a tenth": 4.1e+19, "half": 8.5e+20}, "with_1e20_defects_per_cm3": {"fall_at_300_K_percent": 19, "added_thermal_resistivity_at_300_K_m_K_per_kW": 6.3, "conductivity_at_300_K_with_part_of_the_scattering_W_per_m_K": {"the change of mass alone": 32.8, "the change of the bonds alone": 33.9}, "other_conductivities_W_per_m_K": {"across c, at 300 K": {"pure": 36.7, "with_defects": 30.0}, "along c, at 300 K": {"pure": 36.6, "with_defects": 29.3}, "at 200 K": {"pure": 71.3, "with_defects": 50.6}, "at 400 K": {"pure": 25.2, "with_defects": 21.7}, "at 600 K": {"pure": 15.9, "with_defects": 14.5}, "with boundaries that limit free paths to 20 nm, at 300 K": {"pure": 12.9, "with_defects": 11.2}, "with boundaries that limit free paths to 100 nm, at 300 K": {"pure": 21.5, "with_defects": 17.3}, "with boundaries that limit free paths to 1000 nm, at 300 K": {"pure": 30.5, "with_defects": 24.1}}, "below_which_half_of_the_heat_is_carried_by_relaxation_times_at_300_K": {"frequency_THz": {"pure": 5.1}, "free_path_nm": {"pure": 51}}, "mean_scattering_rates_of_phonons_at_300_K_per_ns": {"2 THz": {"by_the_defects": 0.37, "by_their_mass_alone": 0.17, "by_their_bonds_alone": 0.12, "in_the_pure_crystal": 35}, "3 THz": {"by_the_defects": 3.2, "by_their_mass_alone": 1.1, "by_their_bonds_alone": 0.63, "in_the_pure_crystal": 80}, "4 THz": {"by_the_defects": 44, "by_their_mass_alone": 5.3, "by_their_bonds_alone": 2.2, "in_the_pure_crystal": 140}, "6 THz": {"by_the_defects": 150, "by_their_mass_alone": 97, "by_their_bonds_alone": 31, "in_the_pure_crystal": 280}, "8 THz": {"by_the_defects": 84, "by_their_mass_alone": 82, "by_their_bonds_alone": 65, "in_the_pure_crystal": 380}, "12 THz": {"by_the_defects": 110, "by_their_mass_alone": 36, "by_their_bonds_alone": 99, "in_the_pure_crystal": 380}}}, "lowest_resonance": {"frequency_THz": 4.6}, "the_guest's_neighbours": [{"to": "3 O", "distance_Å": 1.94, "stretching_constant_eV_per_Å2": 8.1}, {"to": "3 O", "distance_Å": 2.18, "stretching_constant_eV_per_Å2": 1.1}], "Al's_neighbours_in_the_pure_crystal": [{"to": "3 O", "distance_Å": 1.85, "stretching_constant_eV_per_Å2": 6.4}, {"to": "3 O", "distance_Å": 1.97, "stretching_constant_eV_per_Å2": 1.4}], "principal_stiffnesses_against_moving_that_atom_alone_eV_per_Å2": {"Zn": [9.7, 17.3, 17.3], "Al in the pure crystal": [19.9, 22.7, 22.7]}}, "PBEsol": {"mean_conductivity_at_300_K_without_free_carriers_W_per_m_K": {"pure": 35.9, "1e17 per cm³": 35.9, "1e18 per cm³": 35.8, "1e19 per cm³": 34.8, "1e20 per cm³": 28.9, "1e21 per cm³": 16.8}, "defects_per_cm3_that_lower_it_by": {"a tenth": 3.9e+19, "half": 8e+20}, "with_1e20_defects_per_cm3": {"fall_at_300_K_percent": 19, "added_thermal_resistivity_at_300_K_m_K_per_kW": 6.7, "conductivity_at_300_K_with_part_of_the_scattering_W_per_m_K": {"the change of mass alone": 32.0, "the change of the bonds alone": 32.9}, "other_conductivities_W_per_m_K": {"across c, at 300 K": {"pure": 36.1, "with_defects": 29.3}, "along c, at 300 K": {"pure": 35.5, "with_defects": 28.2}, "at 200 K": {"pure": 69.5, "with_defects": 48.9}, "at 400 K": {"pure": 24.7, "with_defects": 21.2}, "at 600 K": {"pure": 15.6, "with_defects": 14.2}, "with boundaries that limit free paths to 20 nm, at 300 K": {"pure": 12.7, "with_defects": 11.0}, "with boundaries that limit free paths to 100 nm, at 300 K": {"pure": 21.2, "with_defects": 17.0}, "with boundaries that limit free paths to 1000 nm, at 300 K": {"pure": 29.9, "with_defects": 23.5}}, "below_which_half_of_the_heat_is_carried_by_relaxation_times_at_300_K": {"frequency_THz": {"pure": 5.0}, "free_path_nm": {"pure": 49}}, "mean_scattering_rates_of_phonons_at_300_K_per_ns": {"2 THz": {"by_the_defects": 0.43, "by_their_mass_alone": 0.19, "by_their_bonds_alone": 0.14, "in_the_pure_crystal": 36}, "3 THz": {"by_the_defects": 4.1, "by_their_mass_alone": 1.2, "by_their_bonds_alone": 0.75, "in_the_pure_crystal": 81}, "4 THz": {"by_the_defects": 82, "by_their_mass_alone": 6.1, "by_their_bonds_alone": 2.8, "in_the_pure_crystal": 140}, "6 THz": {"by_the_defects": 120, "by_their_mass_alone": 100, "by_their_bonds_alone": 47, "in_the_pure_crystal": 280}, "8 THz": {"by_the_defects": 82, "by_their_mass_alone": 76, "by_their_bonds_alone": 70, "in_the_pure_crystal": 360}, "12 THz": {"by_the_defects": 100, "by_their_mass_alone": 34, "by_their_bonds_alone": 97, "in_the_pure_crystal": 380}}}, "lowest_resonance": {"frequency_THz": 4.3}, "the_guest's_neighbours": [{"to": "3 O", "distance_Å": 1.94, "stretching_constant_eV_per_Å2": 7.7}, {"to": "3 O", "distance_Å": 2.19, "stretching_constant_eV_per_Å2": 1.0}], "Al's_neighbours_in_the_pure_crystal": [{"to": "3 O", "distance_Å": 1.86, "stretching_constant_eV_per_Å2": 6.4}, {"to": "3 O", "distance_Å": 1.97, "stretching_constant_eV_per_Å2": 1.6}], "principal_stiffnesses_against_moving_that_atom_alone_eV_per_Å2": {"Zn": [8.8, 16.2, 16.2], "Al in the pure crystal": [19.0, 21.7, 21.7]}}}, "agreement": "At 300 K, 1e20 of these defects per cm³ lower the mean conductivity by 20% in r²SCAN, 19% in HSE06 and 19% in PBEsol. So the methods agree closely on the added resistivity, whose largest value is 1.06 times the smallest. Beside that of the Al that it replaces, the guest's mean stiffness is 33% lower in r²SCAN, 32% lower in HSE06 and 34% lower in PBEsol. In every method the changes of mass and of the bonds scatter about equally. The lowest resonance is at 4.6 THz in r²SCAN, 4.6 THz in HSE06 and 4.3 THz in PBEsol.", "structure": {"host": {"cell_in_Å": {"r²SCAN": {"a": 4.754, "c": 12.98}, "HSE06": {"a": 4.751, "c": 12.973}, "PBEsol": {"a": 4.773, "c": 13.008}}, "sites_in_r²SCAN": [["Al", "12c", 0.0, 0.0, 0.1482], ["O", "18e", 0.3063, 0.0, 0.25]], "starting_structure": "a measured one from the Crystallography Open Database"}, "the_guest's_place_in_r²SCAN_as_fractions_of_the_cell": [0.0, 0.0, 0.135], "nearby_atoms_in_r²SCAN_in_Å_from_the_guest_with_x_along_a_and_y_in_the_plane_of_a_and_b": [["Zn", 0.0, 0.0, 0.0], ["O", 1.01, 1.5, -0.7], ["O", -1.8, 0.13, -0.7], ["O", 0.79, -1.62, -0.7], ["O", 1.52, 0.02, 1.57], ["O", -0.78, 1.31, 1.57], ["O", -0.74, -1.33, 1.57], ["Al", 0.0, 0.0, 2.74], ["Al", -2.35, 1.36, 0.66], ["Al", 0.0, -2.72, 0.66], ["Al", 2.35, 1.36, 0.66], ["Al", -2.39, -1.38, -1.51], ["Al", 0.0, 2.76, -1.51], ["Al", 2.39, -1.38, -1.51]]}, "notes": {"on all the methods": ["These values are for this defect alone, spread at random, with no clusters or precipitates. The higher concentrations may be far more than the crystal can dissolve.", "A charged defect comes with free carriers or with other defects that balance its charge, and their own scattering is left out, as is any heat that carriers conduct. For a shallow dopant, the free carriers can scatter more than the dopant does.", "The charge's pull on the ions is included only within the supercell. In 16 tests in r²SCAN, carrying it on to 11 Å by Coulomb's law typically raised the added resistivity by about 10% (from −4 to +21%), so it's probably a little low here, unless other charges screen that pull. The rates at the lowest frequencies typically rose by half, and at most nearly threefold, while some others fell. In 56 more tests it moved the lowest resonance by over 10% in about a tenth, and at most by a factor of two.", "Spin–orbit coupling is left out.", "In r²SCAN, the added resistivity at 1e20 per cm³ changes by 0.32% without the finest mesh of wavevectors, by relaxation times, and by 0.43% if the second neighbours' own force constants come from the strain alone.", "One of the pure crystal's shear moduli can be found from its long waves in two ways, which elasticity requires to agree. As speeds of sound, they differ by 7% in r²SCAN, probably from errors in the supercell's most distant force constants. ", "The pure crystal's own force constants and scattering rates were calculated once beforehand, in 304 core-hours, which the runs below leave out.", "VASP prints its BRMIX warning once in a charged cell's first, rough run, since that starts from neutral atoms' density. That one is harmless."]}, "run_times": ["r²SCAN relaxation in VASP, 2 runs (80 to 160 atoms): 1,055 to 1,505 s each on 16 vCPUs (AMD EPYC, Intel Xeon).", "r²SCAN force constants in VASP, 3 runs (80 to 160 atoms): 916 to 1,850 s each on 16 vCPUs (AMD EPYC, Intel Xeon).", "the change in the force constants, and the supercell's stability, 4 runs: 1 to 2 s each on 4 vCPUs (AMD EPYC).", "the T-matrix, and the Boltzmann equation in phono3py, 3 runs: 195 to 446 s each on 16 vCPUs (AMD EPYC).", "the scattering's phase shifts, for any resonances, 3 runs: 85 to 118 s each on 16 vCPUs (AMD EPYC).", "HSE06 relaxation in VASP (80 atoms): 371 s on 16 vCPUs (Intel Xeon).", "HSE06 force constants in VASP (80 atoms): 4,121 s on 16 vCPUs (AMD EPYC).", "PBEsol relaxation in VASP (80 atoms): 94 s on 16 vCPUs (AMD EPYC).", "PBEsol force constants in VASP (80 atoms): 323 s on 16 vCPUs (Intel Xeon)."]}